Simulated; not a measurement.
{"formula": "CdZnS2", "space_group": "P3m1", "property": "band gap", "method": {"name": "HSE06, without phonons or spin–orbit coupling, but for the values that name the coupling", "program": "dft", "known_error": "In our tests on 150 semiconductors to which it gave 1 to 4 eV, HSE06 missed the measured gap by 0.3 eV on average, and was up to about 1 eV too narrow in ionic ones."}, "structure": {"cell": {"a": 3.965, "c": 6.576}, "sites": [["Cd", "1a", 0, 0, 0], ["Zn", "1b", "1/3", "2/3", 0.4932], ["S", "1a", 0, 0, 0.3852], ["S", "1b", "1/3", "2/3", 0.8468]], "relaxed_in": "r²SCAN", "starting_structure": "a calculated one from the Materials Project"}, "values": {"band_gap_eV": 2.49, "gap_type": "direct", "valence_top_at": "Γ", "conduction_bottom_at": "Γ", "least_direct_gap_eV": 2.49, "band_gap_with_spin_orbit_eV": 2.48}, "ground_state": {"method": "r²SCAN", "program": "dft", "energy_above_hull_meV_per_atom": 36, "band_gap_eV": 1.88, "magnetic_order": "none"}, "notes_on_the_results": {"notes": ["The gap with spin–orbit coupling is HSE06's, less the 0.01 eV that the coupling takes from the gap in r²SCAN on this structure.", "The remaining notes are on the crystal's structure and ground state.", "Another structure of this formula, one built by analogy in space group I-42d, lies 28 meV per atom below the crystal."]}, "run_times": {"this_property": ["HSE06 single point (4 atoms, 144 k-points): 6 s on 16 vCPUs (AMD EPYC).", "r²SCAN+SOC single point with band energies (4 atoms, 144 k-points, with a search for the band edges over many further k-points): 7 s on 16 vCPUs (AMD EPYC).", "Together these used 3.5 vCPU-minutes.", "Of these, the runs added for a study of the band edges with spin–orbit coupling (methods run: r²SCAN+SOC) used 1.9 vCPU-minutes.", "A calculation may also rest on runs that weren't added for it."]}}